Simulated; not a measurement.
{"guest": "F", "face": "Cu(111)", "about": "F on the face and between the atoms under it. That bears on whether it gathers at the face of a growing film of Cu, or is buried in it.", "coverage": "3 F atoms in the cell, or 5.9 on each nm². One goes under the face while the others stay on their sites.", "method": "Plane-wave PAW DFT in VASP 6.6.1, with its usual datasets at 450 eV. rev-vdW-DF2 made the structures, from the proposals of the learned potential PET-MAD. RPBE, BEEF-vdW and r²SCAN+rVV10 are single points on those, with all lengths scaled to each one's own lattice. The face is an ideal one, in a small cell with no other defect, and energies are electronic unless they say otherwise. The slab is Cu54, 10.4 Å thick with its lowest 18 atoms held, in a cell of 0.51 nm² by 23.9 Å. Its k-mesh is 3×3 for structures and 7×7 for energies, which are extrapolated from a Gaussian smearing of 0.2 eV, and have a dipole correction. The slab's runs have no spin, and each state was tested for a magnet from one start in rev-vdW-DF2. Against rev-vdW-DF2's, lengths are +2.0% in RPBE, +1.6% in BEEF-vdW, -1.0% in r²SCAN+rVV10. A depth is measured from the surface that a ball of radius 4 Å traces as it rolls over the film's nuclei. An atom is on the face where that is negative, shallow down to 2.15 Å, and deep from there to 4.3 Å.", "search": "PET-MAD relaxed 64 layers on the lone atom's sites, and DFT 2 of them. The layer is the lowest whose atoms all stay apart and on the face. The atom that goes under is PET-MAD's most weakly bound, among those whose removal moves no other by over 0.9 Å, if there are any. PET-MAD relaxed 217 starts of that atom, on the face and under it, and found 20 minima that leave the other atoms on their sites. DFT relaxed the lowest few of each zone, and also started in up to three shallow holes where PET-MAD has no minimum. A zone's state is the lowest that ended there. Any structure in which whole planes of the film had slid was set aside, even if lower, since these values are for the unfaulted film. PET-MAD then tried 96 bands between near minima, and 48 pushes of the atom. A top is the highest saddle that DFT converged on the lowest route that was found between two states, and was followed down on both sides. A route may begin at any site on the face whose depth is less than −0.8 Å, since moves along the face are taken to be easier. A lower state or route may exist, and a hop this near the face needn't have the bulk's barrier. Last, as a test, each buried state with a film atom over 0.6 Å off its clean site was shaken at random, by about 0.08 Å an atom, and relaxed again. One such shake can miss an unstable state.", "known_errors": ["Our check against measurements, mostly quoted ones, had only lone atoms in pure metals, with no halogen and only two on a lattice site. It added the interstitials' zero-point energies. For the deepest H's energy against the enthalpy of solution in the bulk, in 14 cases (H), rev-vdW-DF2 was off by a mean 0.11 eV (24% of their mean size), and by 21% in the changes between them, which met our mark. The first figure is 42% in RPBE, 52% in BEEF-vdW and 23% in r²SCAN+rVV10. For the face's state against the deepest, beside the enthalpy of segregation, in 15 cases (C, S, Si and H), rev-vdW-DF2 was off by a mean 0.29 eV (23% of their mean size), and by 56% in the changes between them, which missed our mark. The first figure is 25% in RPBE, 25% in BEEF-vdW and 30% in r²SCAN+rVV10. Those on a lattice site were off by 0.70 eV (50%) and 0.75 eV (79%), against measurements that we had marked beforehand as weak.", "For the barriers against measured ones, most of which are of diffusion in the bulk and were set beside the inner hop's, in 15 cases (C, H, N and O), rev-vdW-DF2 was off by a mean 0.24 eV (18% of their mean size), and by 34% in the changes between them, which missed our mark. The first figure is 17% in RPBE, 19% in BEEF-vdW and 19% in r²SCAN+rVV10.", "In random samples, the differences between a case's states and tops moved by a mean 0.01 eV (1% of their mean size) and at most 0.10 eV, in 174 cases, with two more k-points each way in rev-vdW-DF2. Lone atoms' formation energies then moved by a mean 0.01 eV (1% of their mean size) and at most 0.14 eV, in 171 cases. The Bader charges' grid wasn't tested.", "Our DFT code, a second code with its own datasets, differed on the energies between states and tops by a mean 0.02 eV (1% of their mean size) and at most 0.14 eV, in 122 cases, and in r²SCAN+rVV10 by a mean 0.02 eV (1% of their mean size) and at most 0.15 eV, in 122 cases. It didn't repeat the formation energies.", "On lattice sites, a larger slab moved those differences in rev-vdW-DF2 by a mean 0.11 eV (13% of their mean size) and at most 0.53 eV, in 18 cases, and the formation energies by a mean 0.09 eV (5% of their mean size) and at most 0.59 eV, in 20 cases.", "Between the atoms, a larger slab moved those differences in rev-vdW-DF2 by a mean 0.08 eV (4% of their mean size) and at most 0.37 eV, in 9 cases, and the formation energies by a mean 0.05 eV (4% of their mean size) and at most 0.20 eV, in 9 cases.", "With three times the starts, on the same potential, 1 of 119 states and 1 of 15 tops were new or over 0.05 eV lower."], "states": {"on the face": {"mean_formation_energy_eV": {"from": "HF less ½ H2, in the gas", "rev-vdW-DF2": -0.25, "RPBE": -0.01, "BEEF-vdW": -0.24, "r²SCAN+rVV10": -0.47, "range": "0.46 eV, 190% of their mean size", "signs": "too near zero to tell"}, "in_rev-vdW-DF2": {"depth_Å": -1.73, "height_over_the_clean_face's_outermost_atoms_Å": 1.44, "nearest_neighbours_Å": {"Cu": [2.08, 2.08, 2.09]}, "nearest_other_guest_Å": 4.41, "bader_charge_e": -0.67, "largest_move_of_a_film_atom_Å": 0.04, "strain_energy_of_the_film_without_its_guests_on_the_structures_mesh_eV": 0.07, "wavenumbers_cm-1": "119 147 319", "it_and_its_neighbours_Å": "F 0.00 0.00 1.44; Cu 0.00 -1.51 0.00; Cu -1.31 0.75 0.00; Cu 1.31 0.76 0.00; F -3.82 -2.21 1.44; F -3.82 2.21 1.44"}}, "shallow": {"energy_over_that_on_the_face_eV": {"rev-vdW-DF2": 2.23, "RPBE": 2.26, "BEEF-vdW": 2.02, "r²SCAN+rVV10": 2.45, "range": "0.43 eV, 19% of their mean size", "signs": "agree"}, "in_rev-vdW-DF2": {"depth_Å": 0.92, "height_over_the_clean_face's_outermost_atoms_Å": -0.64, "nearest_neighbours_Å": {"Cu": [2.06, 2.07, 2.13, 2.26, 2.28], "F": [2.47]}, "nearest_other_guest_Å": 2.47, "bader_charge_e": -0.74, "largest_move_of_a_film_atom_Å": 1.27, "strain_energy_of_the_film_without_its_guests_on_the_structures_mesh_eV": 1.6, "wavenumbers_cm-1": "141 224 316", "it_and_its_neighbours_Å": "F 0.00 0.00 -0.64; Cu 0.62 -1.24 -2.16; Cu -0.77 1.17 -2.15; Cu 0.93 0.58 1.19; Cu -0.74 -1.98 0.17; Cu -2.09 0.38 0.17; F -0.77 -0.42 1.67; F 3.16 -2.57 1.53"}}, "deep": {"energy_over_that_on_the_face_eV": {"rev-vdW-DF2": 2.76, "RPBE": 2.69, "BEEF-vdW": 2.49, "r²SCAN+rVV10": 3.06, "range": "0.57 eV, 21% of their mean size", "signs": "agree"}, "in_rev-vdW-DF2": {"depth_Å": 2.43, "height_over_the_clean_face's_outermost_atoms_Å": -2.29, "nearest_neighbours_Å": {"Cu": [2.0, 2.09, 2.1, 2.12]}, "nearest_other_guest_Å": 4.05, "bader_charge_e": -0.74, "largest_move_of_a_film_atom_Å": 1.35, "strain_energy_of_the_film_without_its_guests_on_the_structures_mesh_eV": 2.34, "wavenumbers_cm-1": "191 197 326"}}}, "barriers": {"rates": "By transition-state theory for one atom, at kT/h over the highest in free energy of the top and the two states, with no tunnelling or count of equivalent paths. Only that atom vibrates, harmonically and as in rev-vdW-DF2, with modes under 50 cm⁻¹ raised to that. At a top it has the two modes across its own motion.", "°C": [200, 300, 400], "from the face to the shallow state": {"route": "PET-MAD's route has 4 saddles, of which DFT tried the highest 2. DFT tried the tops of 3 routes.", "inward": {"barrier_eV": {"rev-vdW-DF2": 2.3, "RPBE": 2.31, "BEEF-vdW": 2.07, "r²SCAN+rVV10": 2.54, "range": "0.47 eV, 20% of their mean size"}, "rev-vdW-DF2_zero_point_change_to_the_top_eV": 0.0, "rev-vdW-DF2_prefactor_at_300_°C_per_s": "2.2e+12"}, "outward": {"rev-vdW-DF2_zero_point_change_to_the_top_eV": -0.01, "rev-vdW-DF2_prefactor_at_300_°C_per_s": "3.5e+12"}}, "from the shallow state to the deep state": {"route": "PET-MAD's route has 4 saddles, of which DFT tried the highest 3. DFT tried the tops of 3 routes.", "inward": {"no_single_barrier_or_rate": "In rev-vdW-DF2 on the structures' mesh, the route passes a minimum 2.15 eV under this state, at a depth of -1.7 Å, from which it has to climb 2.59 eV. That minimum would hold the atom, and the top's height wouldn't give the time that this way takes.", "top_over_this_state_eV": {"rev-vdW-DF2": 0.53, "RPBE": 0.42, "BEEF-vdW": 0.48, "r²SCAN+rVV10": 0.61, "range": "0.19 eV, 37% of their mean size"}}, "outward": {"no_single_barrier_or_rate": "In rev-vdW-DF2 on the structures' mesh, the route passes a minimum 2.59 eV under this state, at a depth of -1.7 Å, from which it has to climb 2.15 eV. That minimum would hold the atom, and the top's height wouldn't give the time that this way takes.", "top_over_this_state_eV": {"rev-vdW-DF2": 0.0, "RPBE": 0.0, "BEEF-vdW": 0.0, "r²SCAN+rVV10": 0.0, "range": "0.00 eV, of values near zero"}}, "top_in_rev-vdW-DF2": {"depth_Å": 2.44, "height_over_the_clean_face's_outermost_atoms_Å": -2.31, "nearest_neighbours_Å": {"Cu": [2.0, 2.08, 2.08, 2.1]}, "nearest_other_guest_Å": 4.07, "bader_charge_e": -0.74, "largest_move_of_a_film_atom_Å": 1.3, "strain_energy_of_the_film_without_its_guests_on_the_structures_mesh_eV": 2.35, "wavenumbers_cm-1": "203 314", "it_and_its_neighbours_Å": "F 0.00 0.00 -2.31; Cu 1.23 -0.74 -0.91; Cu -0.61 1.93 -1.84; Cu -1.99 -0.46 -1.88; Cu -0.59 0.31 -4.30; F -0.85 0.44 1.65; F 3.51 -2.16 1.92"}, "minima_on_its_two_sides_in_rev-vdW-DF2": {"outer": {"is": "with one of the film's atoms moved by over 1.5 Å", "depth_Å": 1.96, "eV_against_the_top_on_the_structures_mesh": -0.12}, "inner": {"is": "with one of the film's atoms moved by over 1.5 Å", "depth_Å": 2.0, "eV_against_the_top_on_the_structures_mesh": -0.12}}}}, "doubts": ["Some of these results are doubtful; see the notes after them."], "notes_on_the_results": {"doubts": ["The shallow state has one of the film's atoms 1.2 Å off its site, so its energy includes that rearrangement.", "The shallow state isn't the lowest that was found. A structure with a further guest on another site lies 0.08 eV lower, in rev-vdW-DF2 on the structures' mesh, and such structures weren't sought for themselves.", "The deep state has one of the film's atoms 1.3 Å off its site, so its energy includes that rearrangement.", "The deep state isn't the lowest that was found. A structure with one of the film's atoms moved by over 1.5 Å lies 0.07 eV lower, in rev-vdW-DF2 on the structures' mesh, and such structures weren't sought for themselves.", "The top before the shallow state isn't on PET-MAD's lowest route, which gave none in DFT, so it may be too high. The search hadn't ended after 170 DFT calculations.", "The top before the shallow state may be too high, as another route couldn't be settled in DFT. Its highest saddle lay under one of the two states.", "The top before the shallow state is mainly a motion of other atoms than the one that goes in, so its prefactors are rough.", "The top before the deep state has a minimum on its inner side that lies 0.12 eV under that side's state, so the barrier from there is that much higher.", "The top before the deep state is mainly a motion of other atoms than the one that goes in, so its prefactors are rough."]}, "run_times": ["rev-vdW-DF2 single points on a crystal at several volumes in VASP (1 atoms): 406 s on 16 vCPUs (AMD EPYC).", "RPBE single points on a crystal at several volumes in VASP (1 atoms): 24 s on 16 vCPUs (AMD EPYC).", "BEEF-vdW single points on a crystal at several volumes in VASP (1 atoms): 333 s on 16 vCPUs (AMD EPYC).", "r²SCAN+rVV10 single points on a crystal at several volumes in VASP (1 atoms): 81 s on 16 vCPUs (AMD EPYC).", "a search with the learned potential PET-MAD, 9 runs (54 to 57 atoms): 20 to 6,035 s each on 16 vCPUs (AMD EPYC, Intel Xeon).", "rev-vdW-DF2 relaxation of a slab in VASP, with the learned potential PET-MAD choosing the steps, 25 runs (54 to 57 atoms): 399 to 7,191 s each on 16 vCPUs (AMD EPYC, Intel Xeon).", "rev-vdW-DF2 single point on a slab in VASP, with Bader's charges by critic2, 10 runs (54 to 57 atoms): 702 to 2,087 s each on 16 vCPUs (AMD EPYC, Intel Xeon).", "RPBE, BEEF-vdW and r²SCAN+rVV10 single points on a slab in VASP, 6 runs (54 to 57 atoms): 4,959 to 10,433 s each on 16 vCPUs (AMD EPYC, Intel Xeon).", "rev-vdW-DF2 test for spin in VASP (54 atoms): 940 s on 16 vCPUs (AMD EPYC).", "rev-vdW-DF2 test for spin, force constants of a guest, and single point without it in VASP, 5 runs (57 atoms): 1,778 to 2,700 s each on 16 vCPUs (AMD EPYC, Intel Xeon).", "rev-vdW-DF2 search for a saddle in VASP, with the learned potential PET-MAD choosing the steps, 12 runs (57 atoms): 857 to 2,598 s each on 16 vCPUs (AMD EPYC, Intel Xeon).", "rev-vdW-DF2 relaxations from a saddle's two sides in VASP, with the learned potential PET-MAD choosing the steps, 5 runs (57 atoms): 1,717 to 3,228 s each on 16 vCPUs (AMD EPYC, Intel Xeon).", "rev-vdW-DF2 band between two minima in VASP, with the learned potential PET-MAD choosing the steps, 2 runs (57 atoms): 5,011 to 16,697 s each on 32 vCPUs (AMD EPYC, Intel Xeon).", "rev-vdW-DF2 relaxation of a molecule, and its single points in four functionals, in VASP, 2 runs (2 atoms): 132 to 278 s each on 16 vCPUs (AMD EPYC, Intel Xeon)."]}